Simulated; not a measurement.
{"formula": "Nb2W6Mo3", "space_group": "C2/m", "property": "optical response and colour of a metal", "method": {"name": "r²SCAN", "program": "dft", "known_error": "In our tests on 21 metals, its reflectance near 633 nm missed the measured one by 4 percentage points in the median, but by 19 to 28 in copper, TiN and AuAl₂, and in an earlier test by 38 in VN."}, "notes": ["The spectrum is that of independent particles, without local fields or spin–orbit coupling. The free electrons' damping isn't calculated, but taken as 0.1 eV. The transitions between bands are smeared by 0.1 eV, and their lifetimes, which would smooth peaks and dips, are left out.", "A reflectance is a flat surface's at normal incidence, and the colour is that of its mirror reflection in daylight. They and ε are means over polarisations. The film is free-standing and has that mean ε, and the sunlight is AM1.5G. The sphere is far smaller than the wavelength, and a value for a range is a mean over photon energy.", "The lowest plasmon is taken as the first energy at which ε₁ rises through zero with an ε₂ under 2, or under 5 if that zero is sharp. The strongest peak of energy loss can lie far higher. Over 8 eV ε₁ often grazes zero, so the plasmon can be many eV wide, and another zero could have counted. Its energy hasn't been tested against measurement."], "values": {"unscreened_plasma_energy_of_free_electrons_eV": 6.52, "least_unscreened_plasma_energy_over_polarisations_eV": 5.93, "polarisation_of_plasmon_and_onset": "in the direction in which the crystal conducts best", "lowest_plasmon_eV": 15.35, "interband_onset_eV": null, "reflectance_percent": {"450 nm": 56, "550 nm": 58, "633 nm": 60, "650 nm": 61}, "permittivity_at_633_nm": {"ε1": -2.5, "ε2": 27}, "interband_ε2": {"0.5 eV": 75, "0.75 eV": 43, "1 eV": 40, "1.25 eV": 34, "1.5 eV": 31, "2 eV": 27, "3 eV": 20, "5 eV": 23}, "plasmonic_quality_−ε1/ε2_at_633_nm": 0.09, "colour_CIELAB": {"L*": 81, "a*": 1, "b*": 2, "C*": 3}, "sunlight_absorbed_by_an_opaque_piece_percent": 35, "daylight_through_a_10_nm_film_percent": 17, "width_of_hyperbolic_range_eV": 0.0, "absorption_of_a_small_sphere_in_water_um2_per_um3": {"400 to 700 nm": 11, "700 to 1350 nm": 3.9}, "mean_interband_ε2_from_800_to_2500_nm": 41}, "structure": {"cell": {"a": 28.728, "b": 4.496, "c": 2.756, "beta": 93.75}, "sites": [["Nb", "4i", 0.4533, 0, 0.6453], ["W", "4i", 0.0932, 0, 0.7257], ["W", "4i", 0.2725, 0, 0.1851], ["W", "4i", 0.362, 0, 0.913], ["Mo", "2a", 0, 0, 0], ["Mo", "4i", 0.183, 0, 0.4546]], "relaxed_in": "r²SCAN", "starting_structure": "a calculated one from the Alexandria database"}, "ground_state": {"method": "r²SCAN", "program": "dft", "energy_above_hull_meV_per_atom": 35, "magnetic_order": "none"}, "notes_on_the_results": {"notes": ["The free electrons' plasma energy is 6.52 eV (6.9 along c, 6.6 along b and 5.9 perpendicular to the bc plane). The plasmon is given for light polarised in the direction in which the crystal conducts best. That polarisation's ε₁ first rises through zero at 2.37 eV, but with an ε₂ of 24 that is too damped to count as a plasmon. The lowest zero that is sharp, or has little loss, is the plasmon at 15.35 eV.", "Up to 8 eV, the mean ε₂ of the transitions between bands has a local peak of 24 at 5.1 eV. For light polarised in the direction in which the crystal conducts best, the ε₂ of the transitions between bands is already over 1 at 0.3 eV, the lowest energy that is looked at, so no onset is given. A clear window, in which it stays under 1 just above the plasmon, is looked for only where the plasmon lies under 5 eV.", "The absorption of a small sphere of it in water has no strong, clear peak between 0.5 and 5 eV, but rises to 23 μm² per μm³ by 5 eV. The sphere's plasmon needs ε₁ near −3.5 and a small ε₂.", "From 2.35 eV to 2.78 eV, ε₁ is negative for one polarisation and positive for another, and that is the widest of several such stretches. But to count as hyperbolic it has to be larger in size than ε₂ in both, and no such range is 0.05 eV wide. Within that stretch it comes nearest at 2.50 eV, where ε is −0.61 + 23i at 3° from a and 0.65 + 24i nearly perpendicular to the ab plane."]}, "run_times": {"this_property": ["r²SCAN single point with independent-particle optics (11 atoms, 336 k-points, 168-point k-mesh for the optics, 188 bands, k·p interpolation between the k-points): 2.2 min on 16 vCPUs (AMD EPYC)."]}}